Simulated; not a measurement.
{"formula": "GeSb4S7", "space_group": "P-3m1", "property": "quasiparticle band gap", "method": {"name": "G₀W₀ from r²SCAN, without phonons or spin–orbit coupling, but for the values that name the coupling", "program": "dft", "known_error": "In our tests on 16 semiconductors with heavy atoms, none an oxide, G₀W₀ from r²SCAN missed the measured band gap by 0.2 eV on average without spin–orbit coupling, and by 0.13 with it."}, "notes": ["For the gap with spin–orbit coupling, each band edge is moved as the coupling moves it in r²SCAN.", "The DFT code gives the quasiparticle levels, and our own scripts extrapolate them in plane waves and k-points and interpolate them onto a denser mesh of k-points.", "Coordinates of k are in the reciprocal axes of the conventional cell."], "caution": "The crystal's structure or ground state is in some doubt; see the notes after the results.", "structure": {"cell": {"a": 3.877, "c": 21.718}, "sites": [["Ge", "1a", 0, 0, 0], ["Sb", "2d", "1/3", "2/3", 0.1544], ["Sb", "2d", "1/3", "2/3", 0.4164], ["S", "1b", 0, 0, 0.5], ["S", "2c", 0, 0, 0.22], ["S", "2d", "1/3", "2/3", 0.6496], ["S", "2d", "1/3", "2/3", 0.9299]], "relaxed_in": "r²SCAN+rVV10", "starting_structure": "a calculated one from the Open Quantum Materials Database"}, "values": {"band_gap_eV": 0.84, "gap_type": "direct, or nearly so", "valence_top_at": "A", "conduction_bottom_at": "A", "least_direct_gap_eV": 0.84, "numerical_error_eV": 0.06, "quasiparticle_weight_at_valence_top": 0.75, "quasiparticle_weight_at_conduction_bottom": 0.77, "gap_between_the_same_states_in_r²SCAN_eV": 0.59, "gap_between_the_same_states_with_bare_exchange_eV": 4.6, "band_gap_with_spin_orbit_eV": 0.76, "least_direct_gap_with_spin_orbit_eV": 0.76}, "ground_state": {"method": "r²SCAN+rVV10", "program": "dft", "energy_above_hull_meV_per_atom": 87, "band_gap_eV": 0.57, "band_gap_with_spin_orbit_eV": 0.49, "magnetic_order": "none"}, "notes_on_the_results": {"notes": ["G₀W₀ starts from r²SCAN without rVV10, whose gap on this structure is 0.59 eV.", "Other k-points, in another valley or along a flat band, lie so near an edge in energy that whether the gap is direct is too close to tell. Taken at face value, the valence band is 0.02 eV lower at a point near k = (0.33, 0, 0.33) than at A.", "On 27 k-points, with the screening and the empty bands cut off at 100 eV, G₀W₀'s gap is an unconverged 0.71 eV. Extrapolating the mesh, from 16 and 27 points, changes that by 0.00 eV. Extrapolating the basis, by runs with harder PAW files and cutoffs of up to 260 eV on a coarser mesh, and by a remainder that is fitted to higher cutoffs in small cells, changes it by +0.12 eV. An edge lies between the mesh's points, where the correction is interpolated. The numerical error is about ±0.06 eV, mostly from the basis.", "The remaining notes are on the crystal's structure and ground state.", "Another structure of this formula, one built by analogy with a form of SnSb₄S₇, in space group P2_1/m, whose strongest bonds, judged by their lengths, form chains, lies 62 meV per atom below the crystal."]}, "run_times": {"this_property": ["G₀W₀@r²SCAN quasiparticle energies with their ground state, 4 runs (12 atoms): from 27 s (4 k-points, 700 bands, 100 eV screening cutoff) to 2.5 min (4 k-points, 1,430 bands, 165 eV screening cutoff) on 4 vCPUs (Intel Xeon), summing to 5.0 min.", "G₀W₀@r²SCAN quasiparticle energies with their ground state, 2 runs (12 atoms): 14 s (27 k-points, 700 bands, 100 eV screening cutoff) and 62 s (4 k-points, 2,761 bands, 260 eV screening cutoff) on 16 vCPUs (AMD EPYC).", "r²SCAN+rVV10 single point with band energies (12 atoms, 144 k-points, bands at 7 k-points): 12 s on 4 vCPUs (Intel Xeon 6975P-C).", "r²SCAN single point, 2 runs (12 atoms): 6 s (36 k-points) and 13 s (200 k-points) on 4 vCPUs (AMD EPYC).", "r²SCAN single point with band energies (12 atoms, 144 k-points, bands at 60 k-points): 14 s on 16 vCPUs (AMD EPYC).", "r²SCAN single point with band energies (12 atoms, 144 k-points, bands at 3 k-points): 9 s on 4 vCPUs (AMD EPYC).", "r²SCAN+SOC single point with band energies (12 atoms, 98 k-points, with a search for the band edges over many further k-points): 25 s on 4 vCPUs (Intel Xeon 6975P-C).", "Together these used 49 vCPU-minutes."]}}